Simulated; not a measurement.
{"step": "NCCN* → 2 CN*", "face": "Mo(321)", "about": "Part of a survey of atoms and small clusters of C, B, Si and P, some with N or O, which a precursor or co-reactant might leave in the thermal atomic layer deposition of Mo on itself. The slab was cut from the crystal at rev-vdW-DF2's lattice (a = 3.149 Å), and is 8.2 Å thick, with its lowest 45% of atoms held. It has narrow (110) terraces, between close-packed steps. In rev-vdW-DF2's tests of this slab with Cl, CO and an adatom, a finer k-mesh than the energies' moved an energy of adsorption by up to 0.02 eV (0.9%), a wider cell (where the site was the same) by 0.010 eV (0.5%), and more held layers by 0.007 eV (0.4%), where the percentages are of those energies' mean size.", "method": "Plane-wave PAW DFT in our DFT code. rev-vdW-DF2 made the structures and vibrations, from starts that learned potentials proposed, and r²SCAN+rVV10, optB88-vdW and RPBE are single points on those structures. optB88-vdW is close kin to rev-vdW-DF2, so their agreement shows little, and RPBE has no dispersion, so it binds large fragments too weakly. A star marks what is adsorbed. Each fragment is alone in its cell on a clean face, where a film that grows is crowded and rough. Energies are electronic, with no zero-point energy unless they say so. The slab is Mo66, with its lowest 30 atoms held, in a cell of 1.11 nm² by 22.5 Å, with a dipole correction. Its k-mesh is 2×2 shifted for structures and 3×3 for energies, which are extrapolated from a Gaussian smearing of 0.2 eV. Each energy had a search for lower electronic states. rev-vdW-DF2's also tested for a magnet, and the other methods have spin only where it found one. Wavenumbers are with the slab held still, so by the reduced mass the stretch of a bond to one of its atoms is too low, by up to about half where that atom is much the lighter. Reactants and products are each at their lowest found, and apart, from runs that aren't among those timed here. Atoms count as bonded within 1.22 times the sum of their covalent radii plus 0.1 Å, and hollows of different stacking aren't told apart.", "search": "The learned potential PET-MAD began 18 scans and 40 guesses with the bonds half made, and refined the lowest, which it also tried at 24 other places. Another learned potential climbed from 32 copies of the lowest tops. DFT tried 3 of the lowest paths, and a lower one may exist. Moves between sites and conformers are taken to be faster than the step. One calculator jumped between all these structures, which is the likely cause of any warning on its trajectory's energy.", "known_errors": ["Against 15 barriers of small molecules on Ru, Rh, Ir and NiAl, derived from measurements (three are those of functionals that match molecular beams, one of them RPBE), the mean absolute error was 0.41 eV (46% of the mean size) in rev-vdW-DF2, 0.50 (55%) in r²SCAN+rVV10, 0.35 (39%) in optB88-vdW and 0.16 (18%) in RPBE. On average rev-vdW-DF2 put the 7 from the gas 0.56 eV (77%) too low, the 5 splittings on the surface 0.29 eV (31%) too low and the 3 recombinations 0.28 eV (22%) too high. In rev-vdW-DF2, 29 differences between them of over 0.2 eV (0.87 on average) were 58% off, and 86% had the right sign. So rev-vdW-DF2 missed our pass mark (0.2 eV and 25%, with differences under 50% off and 85% right in sign). RPBE met it. Trends between faces are barely tested. No measured case had a halogen, a precursor or a large ligand, or was on Mo or a silicide.", "No measured case had B, Si, P, a bare cluster or a C–C scission, and the error in an energy of formation grows with each atom.", "A random 162 steps were searched again on PET-MAD alone, about three times as hard and from another seed. In rev-vdW-DF2 its top was over 0.1 eV lower (about 14% of a typical barrier) in 24, and that much higher in 11. Only 10 of the lower ones were converged saddles that lead to the products, and those were at most 0.5 eV lower.", "As a test of the program alone, VASP made r²SCAN+rVV10 single points on the same structures for 1099 steps of smaller fragments without spin. Its barriers differed from our DFT code's by a mean 0.004 eV (0.6% of their mean size), and by at most 0.03."], "outcome": "The top is a saddle that was converged on DFT's forces, with a negative curvature along its mode. DFT relaxations from its two sides gave the structures before and after it. Those could stop at 0.05 eV/Å, so either may be a shelf and no true minimum.", "top_above_the_reactants_eV": {"rev-vdW-DF2": 0.02, "r²SCAN+rVV10": 0.02, "optB88-vdW": 0.04, "RPBE": -0.01, "range": "0.05 eV, of values near zero (0.02 eV without RPBE)"}, "reaction_energy_eV": {"rev-vdW-DF2": -1.31, "r²SCAN+rVV10": -1.52, "optB88-vdW": -1.33, "RPBE": -1.43, "range": "0.21 eV, 15% of their mean size (0.21 eV without RPBE)", "signs": "agree"}, "rates": {"about": "By transition-state theory, at kT/h over the highest in free energy of the top and the two sides, with no tunnelling, diffusion or count of equivalent paths. Where two fragments meet, a constant is per site, and is to be multiplied by both coverages. The adsorbate's atoms vibrate harmonically on a rigid slab, with imaginary modes and those under 50 cm⁻¹ raised to that, which understates the entropy of what is loosely bound.", "°C": [200, 300, 400], "forward": {"rev-vdW-DF2_zero_point_change_to_the_top_eV": -0.03, "rev-vdW-DF2_prefactor_over_the_top_at_300_°C_per_s": "8.5e+12", "log10_rate_constant_per_s": {"rev-vdW-DF2": [13.0, 13.1, 13.1], "r²SCAN+rVV10": [13.0, 13.0, 13.0], "optB88-vdW": [12.8, 12.9, 12.9], "RPBE": [13.0, 13.1, 13.1], "range": [0.2, 0.2, 0.2], "range_without_RPBE": [0.2, 0.2, 0.2]}}, "backward": {"rev-vdW-DF2_zero_point_change_to_the_top_eV": 0.02, "rev-vdW-DF2_prefactor_over_the_top_at_300_°C_per_s": "1.4e+12", "log10_rate_constant_per_s": {"rev-vdW-DF2": [-2.2, 0.3, 2.1], "r²SCAN+rVV10": [-4.5, -1.6, 0.4], "optB88-vdW": [-2.6, -0.1, 1.7], "RPBE": [-3.5, -0.7, 1.2], "range": [2.3, 1.9, 1.7], "range_without_RPBE": [2.3, 1.9, 1.7]}}}, "in_rev-vdW-DF2": {"apart": {"NCCN*": "N to 3 Mo (×2); C to 2 Mo; C to 3 Mo", "CN*": "C to 4 Mo; N to 3 Mo"}, "along_the_path": {"before": {"eV_against_the_top_on_the_structures_mesh": 0.0, "parting_C2–C3_Å": 1.57, "bonded": "N to 3 Mo (×2); C to 3 Mo; C to 2 Mo"}, "top": {"eV_against_the_top_on_the_structures_mesh": 0.0, "parting_C2–C3_Å": 1.66, "bonded": "N to 3 Mo (×2); C to 3 Mo; C to 2 Mo"}, "after": {"eV_against_the_top_on_the_structures_mesh": -1.32, "parting_C2–C3_Å": 3.09, "bonded": "N to 3 Mo (×2); C to 3 Mo (×2)"}}, "at_the_top": {"bonds_to_the_slab_Å": {"N1–Mo(s)": [2.08, 2.14, 2.19], "C2–Mo(s)": [2.27, 2.28, 2.45], "C3–Mo(s)": [2.05, 2.28], "N4–Mo(s)": [2.08, 2.17, 2.22]}, "own_bonds_Å": {"N1–C2": 1.36, "C2–C3": 1.66, "C3–N4": 1.34}, "bader_charge_e": -2.48, "bader_charges_e": {"N1": -1.21, "C2": -0.06, "C3": 0.04, "N4": -1.24}, "work_function_eV": {"clean": 4.45, "with_it": 4.58}, "d_band_centre_of_the_bonded_atoms_when_clean_eV": -0.19, "largest_move_of_a_slab_atom_Å": 0.22, "wavenumbers_cm-1": "200i 240 375 391 414 426 488 507 549 690 1101 1173", "structure_Å": "N1 0.00 0.00 0.61; C2 1.18 0.68 0.50; C3 2.38 -0.46 0.52; N4 1.97 -1.73 0.62; Mo(s) 0.13 0.51 -1.51; Mo(s) 0.00 -2.06 0.04; Mo(s) -2.00 -0.16 0.07; Mo(s) 1.15 2.86 -0.61; Mo(s) 3.14 1.08 -0.60; Mo(s) 2.20 -1.38 -1.56; Mo(s) 2.18 -3.81 0.02"}}, "run_times": ["a search for a fragment's poses with the learned potential PET-MAD (70 atoms): 385 s on 16 vCPUs (Intel Xeon).", "a search for a step's saddles with the learned potential PET-MAD (70 atoms): 441 s on 16 vCPUs (AMD EPYC).", "rev-vdW-DF2 search for a saddle and its ends in our DFT code, with the learned potential PET-MAD choosing the steps, 2 runs (70 atoms): 441 to 954 s each on 16 vCPUs (AMD EPYC, Intel Xeon).", "rev-vdW-DF2 relaxation of a slab in our DFT code (66 atoms): 29 s on 16 vCPUs (AMD EPYC).", "rev-vdW-DF2 single point on a slab in our DFT code, with a search for lower electronic states, 3 runs (66 to 70 atoms): 15 to 609 s each on 16 vCPUs (AMD EPYC, Intel Xeon).", "r²SCAN+rVV10 single point on a slab in our DFT code, with a search for lower electronic states, 2 runs (66 to 70 atoms): 109 to 151 s each on 16 vCPUs (AMD EPYC).", "optB88-vdW single point on a slab in our DFT code, with a search for lower electronic states, 2 runs (66 to 70 atoms): 31 to 127 s each on 16 vCPUs (AMD EPYC, Intel Xeon).", "RPBE single point on a slab in our DFT code, with a search for lower electronic states, 2 runs (66 to 70 atoms): 29 to 47 s each on 16 vCPUs (AMD EPYC).", "searches for saddles and their ends with a learned potential, and not DFT (70 atoms): 20 s on one shared H100.", "rev-vdW-DF2 force constants of an adsorbate by finite differences in our DFT code (70 atoms): 524 s on 16 vCPUs (Intel Xeon)."]}